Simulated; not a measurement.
{"formula": "RbTl3U2S6", "space_group": "C2/m", "property": "magnetic ground state among collinear orders", "method": {"name": "r²SCAN+rVV10", "program": "dft", "known_error": "On compounds of Ce, Yb and the actinides in our tests, it told rightly whether a magnet has a net moment or is an antiferromagnet in 29 of 41, and gave moments to 30 of 43 that have no magnetic order. Its competing phases and elements may have used any of our builds. Put on one zero, their energies agreed within 0.13 meV per atom in nine of ten, but about one magnetic run in fifty ended in another state."}, "notes": ["The moments are spins alone, and a site's is that within a sphere whose radius is about 0.4 of its atom's shortest bond.", "A label such as S1 counts that element's sites, in the structure's order.", "The values with spin–orbit coupling rest on a further run, with no atom moved and the spins started along c. All the others leave it out. A small change in an actinide's spin doesn't show that the coupling matters little.", "A partly filled 5f shell has several states in r²SCAN, and a calculation can end in one that is up to 0.1 eV per atom above the lowest, with another gap and another ranking of the magnetic orders.", "The moments on uranium are the spins alone, without the orbital moment, which opposes the spin and is usually as large or larger. The real moments on uranium, and their order, may be quite different, or they may vanish.", "r²SCAN puts the filled 5f levels of uranium too high and the empty ones too low, so the real gap may be much wider than r²SCAN's.", "The ground state's two gaps alone don't show whether spin–orbit coupling has inverted the bands.", "With spin–orbit coupling a gap in r²SCAN+rVV10 is usually too narrow, unless the bands are inverted, so it needn't be nearer the real one than the gap without."], "caution": "Some of these results are doubtful; see the notes after them.", "structure": {"cell": {"a": 19.134, "b": 4.164, "c": 8.764, "beta": 102.34}, "sites": [["Rb", "2a", 0, 0, 0], ["Tl", "2c", 0, 0, 0.5], ["Tl", "4i", 0.3426, 0, 0.1683], ["U", "4i", 0.3247, 0, 0.6656], ["S", "4i", 0.1785, 0, 0.5557], ["S", "4i", 0.1856, 0, 0.1349], ["S", "4i", 0.4591, 0, 0.7219]], "relaxed_in": "r²SCAN+rVV10", "starting_structure": "a calculated one from the Alexandria database"}, "values": {"magnetic_order": "antiferromagnetic", "kind_of_order_is_decided_in_this_method": false, "net_moment_μB_per_formula_unit": 0.0, "site_moments_μB": {"U": [1.86, -1.86], "S1": [0.05, -0.05], "S2": [0.03, -0.03], "S3": [0.07, -0.07]}, "with_spin_orbit": {"sizes_of_spin_moments_μB": {"U": 1.71}}, "without_it_on_the_same_k_points": {"sizes_of_spin_moments_μB": {"U": 1.86}}, "list_of_orders": [{"order": "spins opposed in 3/8 of the U–U pairs at 4.17 Å, 3/4 at 7.35 Å and all at 7.86 Å", "energy_meV_per_magnetic_atom": -16.2}, {"order": "the ground state's order (spins opposed in none of the U–U pairs at 4.17 Å, none at 7.35 Å and all at 7.86 Å)", "energy_meV_per_magnetic_atom": -0.5}, {"order": "spins opposed in none of the U–U pairs at 4.17 Å, all at 7.35 Å and all at 7.86 Å", "energy_meV_per_magnetic_atom": -0.1}, {"order": "parallel spins", "energy_meV_per_magnetic_atom": 0}]}, "ground_state": {"method": "r²SCAN+rVV10", "program": "dft", "energy_above_hull_meV_per_atom": 46}, "notes_on_the_results": {"notes": ["By their coarse meshes of k-points, the list's energies can be several meV off.", "The magnetic order is undecided, since the lowest states are too close to rank with confidence. One of them has a net moment of 4.0 μB per formula unit, and the values are for another. Spins are parallel out to 7.35 Å, and opposed in all of the U–U pairs at 7.86 Å and in all at 7.91 Å. The spins form (100) layers 2.8 to 6.6 Å apart, two up and two down.", "This is the lowest state found from 12 collinear starts. The list's distances and energies, per U, are from rougher runs with fewer k-points, on the structure relaxed from parallel spins. With the full k-points, and relaxed only where that promised a gain, this state lies 0.5 meV per U below parallel spins. Relaxing this order promised next to no gain, so its structure is the one to which the parallel start relaxed. The order that is lowest in the list ends 5.7 meV per U above this one. The list leaves out further states, from +0.2 up."]}}